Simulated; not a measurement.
{"material": "amorphous HfSrO₃ on GaN", "family": "amorphous insulators on GaN and silicon carbide", "design": {"channel": "GaN", "host": "Sr", "guest": "Hf", "share": 0.5, "nitrogen": 0}, "what": "one periodic stack of amorphous HfSrO₃ and GaN(0001), with two interfaces", "formula": "Ga120Hf21Sr21H18N120O72", "method": "Quenched from the melt with the learned potential PET-MAD, and partly relaxed in r²SCAN with the channel's inner planes held. The barriers use this stack's line-up, HSE06 edges for the channel, and dielectric-dependent PBE0 edges for the vibrating glass. The channel is two mirrored halves, whose backs are capped with hydrogen and face each other across a gap.", "check_against_measurements": {"summary": "Barriers for holes were compared with 18 photoemission values from three groups, mostly of simple oxides on GaN. A change of insulator within one group's values was 0.63 eV off, against 1.03 eV for predicting no change, but among the metal oxides alone it was hardly better than predicting no change. Barriers for electrons failed the same check (1.6 eV off, no better than no change), and oxynitrides, the interface's own dipole and the other properties are unchecked.", "properties": {"barrier for holes": {"bar": "missed, with an error in a change of 0.63 eV, where 0.5 was allowed and predicting no change gives 1.03", "least_change_taken_as_resolved": "0.65 eV"}}, "failed": {"barrier for electrons": "an error in a change of 1.63 eV, against a bar of 0.50 and 1.60 for predicting no change"}}, "known_limit": "Against 12 measured cases on GaN and SiC, ten of this method's conduction edges were within about 0.8 eV, as often high as low. MgO's was about 3 eV too low, and that of an oxide of Al and Ti 1.5 eV too high. So a change in the barrier for electrons between insulators was no better than predicting none.", "caveats": ["By our own rule, a cell is partly crystallised if its cations' strongest Bragg peak is over half a perfect crystal's. Glassy ones have 0.15 to 0.4 of it, and some lie between.", "The hybrid's gaps of these glasses can miss those of real films by about 2 eV either way. Silica's is 9.9 eV against a measured 8.9 (Afanas'ev and Stesmans, 2000), and MgO's barriers on GaN are 2.3 eV for holes and 0.1 for electrons, against a measured 1.2 and 2.8 (Supardan and colleagues, 2019)."], "against_photoemission": "This very pair wasn't compared. In the check's HfO₂ on GaN, the barrier for holes is 0.31 eV above the median of 2 series of measurements (whose values span 1.3 eV). This design may miss by another amount.", "quench_ps": 13.8, "partly_crystallised": false, "strongest_bragg_peak_of_the_cations": 0.221, "barriers_ev": {"electrons": 2.688, "holes": -0.206}, "r2scan_gap_at_one_k_point_ev": 1.228, "largest_force_left_ev_angstrom": 0.069, "structure_from_learned_potential": {"lattice_angstrom": [[9.567, 5.524, 0.0], [-9.567, 5.524, 0.0], [0.0, 0.0, 49.132]], "sites_fractional": [["Ga", 0.0053, 0.508, 0.5757], ["Ga", 0.1705, 0.8357, 0.5583], ["Ga", 0.0017, 0.0017, 0.5746], ["Ga", 0.1736, 0.34, 0.5724], ["Ga", 0.3372, 0.6724, 0.5704], ["Ga", 0.3249, 0.1627, 0.5758], ["Ga", 0.506, 0.508, 0.572], ["Ga", 0.6659, 0.8414, 0.5702], ["Ga", 0.501, 0.0045, 0.5699], ["Ga", 0.6681, 0.3378, 0.5643], ["Ga", 0.8382, 0.6674, 0.5726], ["Ga", 0.8392, 0.17, 0.5642], ["N", 0.1684, 0.6661, 0.5568], ["N", 0.3363, 0.0078, 0.5569], ["N", 0.1656, 0.1689, 0.5593], ["N", 0.3385, 0.5053, 0.5577], ["N", 0.4997, 0.8393, 0.5563], ["N", 0.4964, 0.3319, 0.56], ["N", 0.6732, 0.6741, 0.5586], ["N", 0.8386, 0.0033, 0.5575], ["N", 0.6711, 0.171, 0.5573], ["N", 0.8375, 0.5011, 0.5579], ["N", 0.0016, 0.8363, 0.5573], ["N", 0.0048, 0.3408, 0.5594], ["Ga", 0.167, 0.6626, 0.517], ["Ga", 0.3371, 0.0051, 0.5169], ["Ga", 0.1661, 0.1664, 0.5196], ["Ga", 0.3341, 0.5003, 0.5184], ["Ga", 0.4997, 0.8332, 0.5175], ["Ga", 0.4967, 0.333, 0.5185], ["Ga", 0.6672, 0.6672, 0.5188], ["Ga", 0.8344, 0.9986, 0.5176], ["Ga", 0.6664, 0.1661, 0.5165], ["Ga", 0.8364, 0.5024, 0.518], ["Ga", 0.9959, 0.834, 0.5174], ["Ga", 0.0033, 0.3367, 0.5184], ["N", 0.0, 0.5, 0.5052], ["N", 0.1667, 0.8333, 0.5052], ["N", 0.0, 0.0, 0.5052], ["N", 0.1667, 0.3333, 0.5052], ["N", 0.3333, 0.6667, 0.5052], ["N", 0.3333, 0.1667, 0.5052], ["N", 0.5, 0.5, 0.5052], ["N", 0.6667, 0.8333, 0.5052], ["N", 0.5, 0.0, 0.5052], ["N", 0.6667, 0.3333, 0.5052], ["N", 0.8333, 0.6667, 0.5052], ["N", 0.8333, 0.1667, 0.5052], ["Ga", 0.0, 0.5, 0.4653], ["Ga", 0.1667, 0.8333, 0.4653], ["Ga", 0.0, 0.0, 0.4653], ["Ga", 0.1667, 0.3333, 0.4653], ["Ga", 0.3333, 0.6667, 0.4653], ["Ga", 0.3333, 0.1667, 0.4653], ["Ga", 0.5, 0.5, 0.4653], ["Ga", 0.6667, 0.8333, 0.4653], ["Ga", 0.5, 0.0, 0.4653], ["Ga", 0.6667, 0.3333, 0.4653], ["Ga", 0.8333, 0.6667, 0.4653], ["Ga", 0.8333, 0.1667, 0.4653], ["N", 0.1667, 0.6667, 0.4523], ["N", 0.3333, 1.0, 0.4523], ["N", 0.1667, 0.1667, 0.4523], ["N", 0.3333, 0.5, 0.4523], ["N", 0.5, 0.8333, 0.4523], ["N", 0.5, 0.3333, 0.4523], ["N", 0.6667, 0.6667, 0.4523], ["N", 0.8333, 1.0, 0.4523], ["N", 0.6667, 0.1667, 0.4523], ["N", 0.8333, 0.5, 0.4523], ["N", 0.0, 0.8333, 0.4523], ["N", 1.0, 0.3333, 0.4523], ["Ga", 0.1667, 0.6667, 0.4125], ["Ga", 0.3333, 1.0, 0.4125], ["Ga", 0.1667, 0.1667, 0.4125], ["Ga", 0.3333, 0.5, 0.4125], ["Ga", 0.5, 0.8333, 0.4125], ["Ga", 0.5, 0.3333, 0.4125], ["Ga", 0.6667, 0.6667, 0.4125], ["Ga", 0.8333, 1.0, 0.4125], ["Ga", 0.6667, 0.1667, 0.4125], ["Ga", 0.8333, 0.5, 0.4125], ["Ga", 0.0, 0.8333, 0.4125], ["Ga", 1.0, 0.3333, 0.4125], ["N", 0.0, 0.5, 0.3995], ["N", 0.1667, 0.8333, 0.3995], ["N", 0.0, 0.0, 0.3995], ["N", 0.1667, 0.3333, 0.3995], ["N", 0.3333, 0.6667, 0.3995], ["N", 0.3333, 0.1667, 0.3995], ["N", 0.5, 0.5, 0.3995], ["N", 0.6667, 0.8333, 0.3995], ["N", 0.5, 0.0, 0.3995], ["N", 0.6667, 0.3333, 0.3995], ["N", 0.8333, 0.6667, 0.3995], ["N", 0.8333, 0.1667, 0.3995], ["Ga", 0.0, 0.5, 0.3596], ["Ga", 0.1667, 0.8333, 0.3596], ["Ga", 0.0, 0.0, 0.3596], ["Ga", 0.1667, 0.3333, 0.3596], ["Ga", 0.3333, 0.6667, 0.3596], ["Ga", 0.3333, 0.1667, 0.3596], ["Ga", 0.5, 0.5, 0.3596], ["Ga", 0.6667, 0.8333, 0.3596], ["Ga", 0.5, 0.0, 0.3596], ["Ga", 0.6667, 0.3333, 0.3596], ["Ga", 0.8333, 0.6667, 0.3596], ["Ga", 0.8333, 0.1667, 0.3596], ["N", 0.1667, 0.6667, 0.3466], ["N", 0.3333, 1.0, 0.3466], ["N", 0.1667, 0.1667, 0.3466], ["N", 0.3333, 0.5, 0.3466], ["N", 0.5, 0.8333, 0.3466], ["N", 0.5, 0.3333, 0.3466], ["N", 0.6667, 0.6667, 0.3466], ["N", 0.8333, 1.0, 0.3466], ["N", 0.6667, 0.1667, 0.3466], ["N", 0.8333, 0.5, 0.3466], ["N", 0.0, 0.8333, 0.3466], ["N", 1.0, 0.3333, 0.3466], ["H", 0.3333, 1.0, 0.3258], ["H", 0.1667, 0.1667, 0.3258], ["H", 0.3333, 0.5, 0.3258], ["H", 0.5, 0.8333, 0.3258], ["H", 0.6667, 0.6667, 0.3258], ["H", 0.6667, 0.1667, 0.3258], ["H", 0.8333, 0.5, 0.3258], ["H", 0.0, 0.8333, 0.3258], ["H", 1.0, 0.3333, 0.3258], ["Ga", 0.0312, 0.5245, 0.9985], ["Ga", 0.1555, 0.8186, 0.9996], ["Ga", 0.9969, 0.0052, 0.0066], ["Ga", 0.1659, 0.3534, 0.0029], ["Ga", 0.3256, 0.6512, 0.0018], ["Ga", 0.3224, 0.1686, 0.998], ["Ga", 0.5007, 0.5013, 0.0005], ["Ga", 0.6712, 0.8408, 0.9995], ["Ga", 0.4838, 0.9937, 0.996], ["Ga", 0.6684, 0.333, 0.0062], ["Ga", 0.8297, 0.6661, 0.9957], ["Ga", 0.8344, 0.1812, 0.9966], ["N", 0.1804, 0.6762, 0.0173], ["N", 0.3202, 0.9979, 0.011], ["N", 0.1611, 0.1764, 0.0135], ["N", 0.3404, 0.4983, 0.0162], ["N", 0.4957, 0.8303, 0.0102], ["N", 0.4993, 0.3326, 0.0123], ["N", 0.6686, 0.6702, 0.0125], ["N", 0.8323, 0.0114, 0.0128], ["N", 0.657, 0.1591, 0.012], ["N", 0.8397, 0.5032, 0.0104], ["N", 0.9936, 0.8337, 0.0116], ["N", 0.9949, 0.3412, 0.0137], ["Ga", 0.1679, 0.6671, 0.055], ["Ga", 0.3319, 0.9992, 0.0515], ["Ga", 0.1678, 0.1693, 0.0536], ["Ga", 0.3346, 0.5004, 0.0547], ["Ga", 0.4987, 0.8329, 0.0516], ["Ga", 0.4984, 0.3333, 0.0531], ["Ga", 0.6674, 0.6674, 0.0522], ["Ga", 0.8315, 0.0017, 0.0532], ["Ga", 0.6653, 0.1633, 0.0526], ["Ga", 0.8367, 0.5025, 0.0522], ["Ga", 0.9993, 0.8315, 0.0528], ["Ga", 0.9983, 0.3338, 0.0529], ["N", 0.0, 0.5, 0.0659], ["N", 0.1667, 0.8333, 0.0659], ["N", 0.0, 0.0, 0.0659], ["N", 0.1667, 0.3333, 0.0659], ["N", 0.3333, 0.6667, 0.0659], ["N", 0.3333, 0.1667, 0.0659], ["N", 0.5, 0.5, 0.0659], ["N", 0.6667, 0.8333, 0.0659], ["N", 0.5, 0.0, 0.0659], ["N", 0.6667, 0.3333, 0.0659], ["N", 0.8333, 0.6667, 0.0659], ["N", 0.8333, 0.1667, 0.0659], ["Ga", 0.0, 0.5, 0.1057], ["Ga", 0.1667, 0.8333, 0.1057], ["Ga", 0.0, 0.0, 0.1057], ["Ga", 0.1667, 0.3333, 0.1057], ["Ga", 0.3333, 0.6667, 0.1057], ["Ga", 0.3333, 0.1667, 0.1057], ["Ga", 0.5, 0.5, 0.1057], ["Ga", 0.6667, 0.8333, 0.1057], ["Ga", 0.5, 0.0, 0.1057], ["Ga", 0.6667, 0.3333, 0.1057], ["Ga", 0.8333, 0.6667, 0.1057], ["Ga", 0.8333, 0.1667, 0.1057], ["N", 0.1667, 0.6667, 0.1188], ["N", 0.3333, 1.0, 0.1188], ["N", 0.1667, 0.1667, 0.1188], ["N", 0.3333, 0.5, 0.1188], ["N", 0.5, 0.8333, 0.1188], ["N", 0.5, 0.3333, 0.1188], ["N", 0.6667, 0.6667, 0.1188], ["N", 0.8333, 1.0, 0.1188], ["N", 0.6667, 0.1667, 0.1188], ["N", 0.8333, 0.5, 0.1188], ["N", 0.0, 0.8333, 0.1188], ["N", 1.0, 0.3333, 0.1188], ["Ga", 0.1667, 0.6667, 0.1586], ["Ga", 0.3333, 1.0, 0.1586], ["Ga", 0.1667, 0.1667, 0.1586], ["Ga", 0.3333, 0.5, 0.1586], ["Ga", 0.5, 0.8333, 0.1586], ["Ga", 0.5, 0.3333, 0.1586], ["Ga", 0.6667, 0.6667, 0.1586], ["Ga", 0.8333, 1.0, 0.1586], ["Ga", 0.6667, 0.1667, 0.1586], ["Ga", 0.8333, 0.5, 0.1586], ["Ga", 0.0, 0.8333, 0.1586], ["Ga", 1.0, 0.3333, 0.1586], ["N", 0.0, 0.5, 0.1716], ["N", 0.1667, 0.8333, 0.1716], ["N", 0.0, 0.0, 0.1716], ["N", 0.1667, 0.3333, 0.1716], ["N", 0.3333, 0.6667, 0.1716], ["N", 0.3333, 0.1667, 0.1716], ["N", 0.5, 0.5, 0.1716], ["N", 0.6667, 0.8333, 0.1716], ["N", 0.5, 0.0, 0.1716], ["N", 0.6667, 0.3333, 0.1716], ["N", 0.8333, 0.6667, 0.1716], ["N", 0.8333, 0.1667, 0.1716], ["Ga", 0.0, 0.5, 0.2114], ["Ga", 0.1667, 0.8333, 0.2114], ["Ga", 0.0, 0.0, 0.2114], ["Ga", 0.1667, 0.3333, 0.2114], ["Ga", 0.3333, 0.6667, 0.2114], ["Ga", 0.3333, 0.1667, 0.2114], ["Ga", 0.5, 0.5, 0.2114], ["Ga", 0.6667, 0.8333, 0.2114], ["Ga", 0.5, 0.0, 0.2114], ["Ga", 0.6667, 0.3333, 0.2114], ["Ga", 0.8333, 0.6667, 0.2114], ["Ga", 0.8333, 0.1667, 0.2114], ["N", 0.1667, 0.6667, 0.2245], ["N", 0.3333, 1.0, 0.2245], ["N", 0.1667, 0.1667, 0.2245], ["N", 0.3333, 0.5, 0.2245], ["N", 0.5, 0.8333, 0.2245], ["N", 0.5, 0.3333, 0.2245], ["N", 0.6667, 0.6667, 0.2245], ["N", 0.8333, 1.0, 0.2245], ["N", 0.6667, 0.1667, 0.2245], ["N", 0.8333, 0.5, 0.2245], ["N", 0.0, 0.8333, 0.2245], ["N", 1.0, 0.3333, 0.2245], ["H", 0.3333, 1.0, 0.2452], ["H", 0.1667, 0.1667, 0.2452], ["H", 0.3333, 0.5, 0.2452], ["H", 0.5, 0.8333, 0.2452], ["H", 0.6667, 0.6667, 0.2452], ["H", 0.6667, 0.1667, 0.2452], ["H", 0.8333, 0.5, 0.2452], ["H", 0.0, 0.8333, 0.2452], ["H", 1.0, 0.3333, 0.2452], ["O", 0.6259, 0.2024, 0.722], ["O", 0.1374, 0.1106, 0.7475], ["Hf", 0.2771, 0.334, 0.7543], ["O", 0.7812, 0.634, 0.9593], ["O", 0.7551, 0.5707, 0.7612], ["Hf", 0.0788, 0.474, 0.7924], ["O", 0.1879, 0.5045, 0.9749], ["Hf", 0.0271, 0.4676, 0.7165], ["O", 0.8303, 0.9209, 0.6747], ["O", 0.3284, 0.2697, 0.9046], ["O", 0.6181, 0.0165, 0.6596], ["O", 0.3772, 0.0236, 0.6949], ["O", 0.3835, 0.2861, 0.7219], ["O", 0.6897, 0.0121, 0.7117], ["Hf", 0.7086, 0.1879, 0.6868], ["O", 0.4556, 0.9854, 0.9591], ["O", 0.8643, 0.6609, 0.6082], ["O", 0.1584, 0.5973, 0.6897], ["O", 0.0332, 0.5425, 0.6107], ["O", 0.825, 0.9946, 0.8199], ["Hf", 0.2557, 0.0764, 0.7211], ["O", 0.0383, 0.6167, 0.9057], ["Sr", 0.8241, 0.6185, 0.8826], ["O", 0.6564, 0.6985, 0.801], ["O", 0.4948, 0.7524, 0.929], ["Sr", 0.7518, 0.762, 0.6309], ["Hf", 0.4023, 0.4066, 0.8752], ["O", 0.1465, 0.3423, 0.7829], ["Hf", 0.8002, 0.3476, 0.8242], ["Hf", 0.953, 0.6897, 0.7456], ["O", 0.5321, 0.0693, 0.8926], ["Sr", 0.8892, 0.4816, 0.9425], ["O", 0.9816, 0.7905, 0.7821], ["O", 0.3532, 0.9714, 0.8331], ["O", 0.2916, 0.1253, 0.6116], ["Hf", 0.3643, 0.5249, 0.629], ["O", 0.8303, 0.0128, 0.7651], ["Sr", 0.4485, 0.1367, 0.646], ["O", 0.3081, 0.511, 0.8937], ["O", 0.5529, 0.887, 0.8204], ["O", 0.4751, 0.5193, 0.9639], ["Hf", 0.4874, 0.7076, 0.8891], ["Sr", 0.4319, 0.2173, 0.8258], ["O", 0.7995, 0.6584, 0.6698], ["O", 0.838, 0.2228, 0.961], ["Sr", 0.432, 0.1665, 0.9309], ["Sr", 0.8979, 0.5254, 0.6502], ["O", 0.5057, 0.7211, 0.6528], ["Hf", 0.4934, 0.9574, 0.8552], ["Hf", 0.6283, 0.8496, 0.6856], ["O", 0.91, 0.2987, 0.6911], ["O", 0.5172, 0.6173, 0.854], ["Hf", 0.4995, 0.8765, 0.6287], ["Sr", 0.659, 0.0194, 0.9341], ["Hf", 0.9489, 0.8313, 0.6885], ["Sr", 0.2569, 0.3687, 0.9382], ["O", 0.7153, 0.8619, 0.9629], ["Sr", 0.9479, 0.1059, 0.721], ["Sr", 0.6525, 0.7454, 0.7525], ["Sr", 0.2533, 0.7391, 0.9318], ["Hf", 0.2453, 0.812, 0.6853], ["Hf", 0.693, 0.8095, 0.8367], ["O", 0.3801, 0.2945, 0.7833], ["Sr", 0.5918, 0.3146, 0.7635], ["O", 0.5415, 0.922, 0.7644], ["O", 0.6683, 0.4237, 0.812], ["Sr", 0.0275, 0.043, 0.792], ["O", 0.5034, 0.0317, 0.6059], ["O", 0.1215, 0.8288, 0.7172], ["O", 0.3214, 0.4071, 0.6604], ["O", 0.1152, 0.0466, 0.6892], ["O", 0.8316, 0.7363, 0.8406], ["O", 0.5968, 0.6845, 0.7051], ["Hf", 0.4994, 0.9905, 0.7296], ["O", 0.3582, 0.7775, 0.8768], ["O", 0.6693, 0.3156, 0.6656], ["O", 0.201, 0.3659, 0.6089], ["O", 0.8836, 0.5334, 0.7145], ["O", 0.0747, 0.6846, 0.971], ["O", 0.4216, 0.8141, 0.7051], ["O", 0.3564, 0.691, 0.6074], ["O", 0.8421, 0.4181, 0.8645], ["O", 0.682, 0.3318, 0.9198], ["O", 0.9358, 0.5439, 0.8068], ["O", 0.9845, 0.3555, 0.825], ["Sr", 0.6466, 0.4844, 0.7008], ["O", 0.7362, 0.2208, 0.7896], ["Hf", 0.807, 0.6317, 0.8032], ["Sr", 0.4011, 0.5149, 0.8082], ["O", 0.0605, 0.5661, 0.7548], ["O", 0.6436, 0.8874, 0.8719], ["O", 0.5184, 0.5263, 0.6091], ["O", 0.8752, 0.7995, 0.7262], ["O", 0.5609, 0.3659, 0.8681], ["Sr", 0.1196, 0.8306, 0.6185], ["Hf", 0.6301, 0.6742, 0.9443], ["Hf", 0.659, 0.2743, 0.8815], ["O", 0.6294, 0.6339, 0.9052], ["O", 0.3037, 0.3223, 0.8427], ["O", 0.3624, 0.0239, 0.7507], ["O", 0.6392, 0.1697, 0.8438], ["O", 0.4128, 0.5358, 0.7527], ["O", 0.0724, 0.7844, 0.6638], ["Hf", 0.7072, 0.0283, 0.7916], ["O", 0.2412, 0.6162, 0.8103], ["Sr", 0.1243, 0.5495, 0.8645], ["O", 0.2948, 0.199, 0.9635], ["Sr", 0.1284, 0.1704, 0.6427], ["Sr", 0.3222, 0.8471, 0.792], ["Sr", 0.3486, 0.5414, 0.7022], ["O", 0.6551, 0.8816, 0.6054], ["O", 0.9861, 0.9724, 0.6107], ["O", 0.3263, 0.8653, 0.6471], ["O", 0.1311, 0.365, 0.7262]]}, "structure_after_r2scan": {"lattice_angstrom": [[9.567, 5.524, 0.0], [-9.567, 5.524, 0.0], [0.0, 0.0, 49.132]], "sites_fractional": [["Ga", 0.0012, 0.5014, 0.5759], ["Ga", 0.1699, 0.8354, 0.5596], ["Ga", 0.0007, 0.9969, 0.5751], ["Ga", 0.1714, 0.3351, 0.5728], ["Ga", 0.3357, 0.6671, 0.5709], ["Ga", 0.3241, 0.1598, 0.5765], ["Ga", 0.5043, 0.5038, 0.5721], ["Ga", 0.6648, 0.8367, 0.571], ["Ga", 0.4988, 0.9993, 0.571], ["Ga", 0.6672, 0.3356, 0.565], ["Ga", 0.8372, 0.664, 0.5722], ["Ga", 0.8375, 0.1666, 0.565], ["N", 0.1671, 0.6647, 0.5576], ["N", 0.3367, 0.0057, 0.5571], ["N", 0.1647, 0.1649, 0.5594], ["N", 0.3366, 0.501, 0.5578], ["N", 0.4986, 0.8352, 0.5567], ["N", 0.4957, 0.3292, 0.5598], ["N", 0.6714, 0.6701, 0.5586], ["N", 0.8366, 1.0, 0.5579], ["N", 0.6687, 0.1673, 0.5579], ["N", 0.8365, 0.4974, 0.5574], ["N", 0.0005, 0.8336, 0.557], ["N", 0.0034, 0.3365, 0.5591], ["Ga", 0.1669, 0.6628, 0.5177], ["Ga", 0.337, 0.0048, 0.5174], ["Ga", 0.166, 0.166, 0.52], ["Ga", 0.3338, 0.4998, 0.5187], ["Ga", 0.4996, 0.8329, 0.5181], ["Ga", 0.4965, 0.3327, 0.5189], ["Ga", 0.6669, 0.6669, 0.5191], ["Ga", 0.8342, 0.9981, 0.5181], ["Ga", 0.6662, 0.1657, 0.5172], ["Ga", 0.8359, 0.5017, 0.5181], ["Ga", 0.9964, 0.8339, 0.5176], ["Ga", 0.0031, 0.336, 0.5187], ["N", 0.0, 0.5, 0.5052], ["N", 0.1667, 0.8333, 0.5052], ["N", 0.0, 0.0, 0.5052], ["N", 0.1667, 0.3333, 0.5052], ["N", 0.3333, 0.6667, 0.5052], ["N", 0.3333, 0.1667, 0.5052], ["N", 0.5, 0.5, 0.5052], ["N", 0.6667, 0.8333, 0.5052], ["N", 0.5, 0.0, 0.5052], ["N", 0.6667, 0.3333, 0.5052], ["N", 0.8333, 0.6667, 0.5052], ["N", 0.8333, 0.1667, 0.5052], ["Ga", 0.0, 0.5, 0.4653], ["Ga", 0.1667, 0.8333, 0.4653], ["Ga", 0.0, 0.0, 0.4653], ["Ga", 0.1667, 0.3333, 0.4653], ["Ga", 0.3333, 0.6667, 0.4653], ["Ga", 0.3333, 0.1667, 0.4653], ["Ga", 0.5, 0.5, 0.4653], ["Ga", 0.6667, 0.8333, 0.4653], ["Ga", 0.5, 0.0, 0.4653], ["Ga", 0.6667, 0.3333, 0.4653], ["Ga", 0.8333, 0.6667, 0.4653], ["Ga", 0.8333, 0.1667, 0.4653], ["N", 0.1667, 0.6667, 0.4523], ["N", 0.3333, 1.0, 0.4523], ["N", 0.1667, 0.1667, 0.4523], ["N", 0.3333, 0.5, 0.4523], ["N", 0.5, 0.8333, 0.4523], ["N", 0.5, 0.3333, 0.4523], ["N", 0.6667, 0.6667, 0.4523], ["N", 0.8333, 1.0, 0.4523], ["N", 0.6667, 0.1667, 0.4523], ["N", 0.8333, 0.5, 0.4523], ["N", 0.0, 0.8333, 0.4523], ["N", 1.0, 0.3333, 0.4523], ["Ga", 0.1667, 0.6667, 0.4125], ["Ga", 0.3333, 1.0, 0.4125], ["Ga", 0.1667, 0.1667, 0.4125], ["Ga", 0.3333, 0.5, 0.4125], ["Ga", 0.5, 0.8333, 0.4125], ["Ga", 0.5, 0.3333, 0.4125], ["Ga", 0.6667, 0.6667, 0.4125], ["Ga", 0.8333, 1.0, 0.4125], ["Ga", 0.6667, 0.1667, 0.4125], ["Ga", 0.8333, 0.5, 0.4125], ["Ga", 0.0, 0.8333, 0.4125], ["Ga", 1.0, 0.3333, 0.4125], ["N", 0.0, 0.5, 0.3995], ["N", 0.1667, 0.8333, 0.3995], ["N", 0.0, 0.0, 0.3995], ["N", 0.1667, 0.3333, 0.3995], ["N", 0.3333, 0.6667, 0.3995], ["N", 0.3333, 0.1667, 0.3995], ["N", 0.5, 0.5, 0.3995], ["N", 0.6667, 0.8333, 0.3995], ["N", 0.5, 0.0, 0.3995], ["N", 0.6667, 0.3333, 0.3995], ["N", 0.8333, 0.6667, 0.3995], ["N", 0.8333, 0.1667, 0.3995], ["Ga", 0.0, 0.5, 0.3596], ["Ga", 0.1667, 0.8333, 0.3596], ["Ga", 0.0, 0.0, 0.3596], ["Ga", 0.1667, 0.3333, 0.3596], ["Ga", 0.3333, 0.6667, 0.3596], ["Ga", 0.3333, 0.1667, 0.3596], ["Ga", 0.5, 0.5, 0.3596], ["Ga", 0.6667, 0.8333, 0.3596], ["Ga", 0.5, 0.0, 0.3596], ["Ga", 0.6667, 0.3333, 0.3596], ["Ga", 0.8333, 0.6667, 0.3596], ["Ga", 0.8333, 0.1667, 0.3596], ["N", 0.1667, 0.6667, 0.3466], ["N", 0.3333, 1.0, 0.3466], ["N", 0.1667, 0.1667, 0.3466], ["N", 0.3333, 0.5, 0.3466], ["N", 0.5, 0.8333, 0.3466], ["N", 0.5, 0.3333, 0.3466], ["N", 0.6667, 0.6667, 0.3466], ["N", 0.8333, 1.0, 0.3466], ["N", 0.6667, 0.1667, 0.3466], ["N", 0.8333, 0.5, 0.3466], ["N", 0.0, 0.8333, 0.3466], ["N", 1.0, 0.3333, 0.3466], ["H", 0.3333, 1.0, 0.3258], ["H", 0.1667, 0.1667, 0.3258], ["H", 0.3333, 0.5, 0.3258], ["H", 0.5, 0.8333, 0.3258], ["H", 0.6667, 0.6667, 0.3258], ["H", 0.6667, 0.1667, 0.3258], ["H", 0.8333, 0.5, 0.3258], ["H", 0.0, 0.8333, 0.3258], ["H", 1.0, 0.3333, 0.3258], ["Ga", 0.0316, 0.5224, 0.9979], ["Ga", 0.1555, 0.815, 0.9989], ["Ga", 0.998, 0.0034, 0.0058], ["Ga", 0.166, 0.3525, 0.0028], ["Ga", 0.3265, 0.6491, 0.0012], ["Ga", 0.3225, 0.1645, 0.9982], ["Ga", 0.5, 0.4979, 0.0007], ["Ga", 0.6718, 0.8372, 0.9995], ["Ga", 0.4837, 0.99, 0.9964], ["Ga", 0.6682, 0.3308, 0.0061], ["Ga", 0.8292, 0.6612, 0.996], ["Ga", 0.8355, 0.1774, 0.9971], ["N", 0.1814, 0.6739, 0.017], ["N", 0.3198, 0.9944, 0.0114], ["N", 0.1613, 0.1753, 0.0134], ["N", 0.3408, 0.4971, 0.0164], ["N", 0.4969, 0.8277, 0.0106], ["N", 0.4987, 0.3293, 0.0126], ["N", 0.6683, 0.6669, 0.0128], ["N", 0.833, 0.0081, 0.013], ["N", 0.6575, 0.1573, 0.012], ["N", 0.8395, 0.5003, 0.0112], ["N", 0.9942, 0.8317, 0.0114], ["N", 0.9949, 0.3398, 0.0139], ["Ga", 0.1681, 0.667, 0.0545], ["Ga", 0.3315, 0.9984, 0.0514], ["Ga", 0.1674, 0.1693, 0.0532], ["Ga", 0.3345, 0.5005, 0.0546], ["Ga", 0.4986, 0.8321, 0.0514], ["Ga", 0.4984, 0.333, 0.0529], ["Ga", 0.6672, 0.667, 0.0521], ["Ga", 0.8318, 0.0014, 0.0529], ["Ga", 0.6652, 0.1631, 0.0523], ["Ga", 0.8366, 0.5021, 0.0521], ["Ga", 0.9992, 0.8313, 0.0524], ["Ga", 0.9983, 0.3341, 0.0528], ["N", 0.0, 0.5, 0.0659], ["N", 0.1667, 0.8333, 0.0659], ["N", 0.0, 0.0, 0.0659], ["N", 0.1667, 0.3333, 0.0659], ["N", 0.3333, 0.6667, 0.0659], ["N", 0.3333, 0.1667, 0.0659], ["N", 0.5, 0.5, 0.0659], ["N", 0.6667, 0.8333, 0.0659], ["N", 0.5, 0.0, 0.0659], ["N", 0.6667, 0.3333, 0.0659], ["N", 0.8333, 0.6667, 0.0659], ["N", 0.8333, 0.1667, 0.0659], ["Ga", 0.0, 0.5, 0.1057], ["Ga", 0.1667, 0.8333, 0.1057], ["Ga", 0.0, 0.0, 0.1057], ["Ga", 0.1667, 0.3333, 0.1057], ["Ga", 0.3333, 0.6667, 0.1057], ["Ga", 0.3333, 0.1667, 0.1057], ["Ga", 0.5, 0.5, 0.1057], ["Ga", 0.6667, 0.8333, 0.1057], ["Ga", 0.5, 0.0, 0.1057], ["Ga", 0.6667, 0.3333, 0.1057], ["Ga", 0.8333, 0.6667, 0.1057], ["Ga", 0.8333, 0.1667, 0.1057], ["N", 0.1667, 0.6667, 0.1188], ["N", 0.3333, 1.0, 0.1188], ["N", 0.1667, 0.1667, 0.1188], ["N", 0.3333, 0.5, 0.1188], ["N", 0.5, 0.8333, 0.1188], ["N", 0.5, 0.3333, 0.1188], ["N", 0.6667, 0.6667, 0.1188], ["N", 0.8333, 1.0, 0.1188], ["N", 0.6667, 0.1667, 0.1188], ["N", 0.8333, 0.5, 0.1188], ["N", 0.0, 0.8333, 0.1188], ["N", 1.0, 0.3333, 0.1188], ["Ga", 0.1667, 0.6667, 0.1586], ["Ga", 0.3333, 1.0, 0.1586], ["Ga", 0.1667, 0.1667, 0.1586], ["Ga", 0.3333, 0.5, 0.1586], ["Ga", 0.5, 0.8333, 0.1586], ["Ga", 0.5, 0.3333, 0.1586], ["Ga", 0.6667, 0.6667, 0.1586], ["Ga", 0.8333, 1.0, 0.1586], ["Ga", 0.6667, 0.1667, 0.1586], ["Ga", 0.8333, 0.5, 0.1586], ["Ga", 0.0, 0.8333, 0.1586], ["Ga", 1.0, 0.3333, 0.1586], ["N", 0.0, 0.5, 0.1716], ["N", 0.1667, 0.8333, 0.1716], ["N", 0.0, 0.0, 0.1716], ["N", 0.1667, 0.3333, 0.1716], ["N", 0.3333, 0.6667, 0.1716], ["N", 0.3333, 0.1667, 0.1716], ["N", 0.5, 0.5, 0.1716], ["N", 0.6667, 0.8333, 0.1716], ["N", 0.5, 0.0, 0.1716], ["N", 0.6667, 0.3333, 0.1716], ["N", 0.8333, 0.6667, 0.1716], ["N", 0.8333, 0.1667, 0.1716], ["Ga", 0.0, 0.5, 0.2114], ["Ga", 0.1667, 0.8333, 0.2114], ["Ga", 0.0, 0.0, 0.2114], ["Ga", 0.1667, 0.3333, 0.2114], ["Ga", 0.3333, 0.6667, 0.2114], ["Ga", 0.3333, 0.1667, 0.2114], ["Ga", 0.5, 0.5, 0.2114], ["Ga", 0.6667, 0.8333, 0.2114], ["Ga", 0.5, 0.0, 0.2114], ["Ga", 0.6667, 0.3333, 0.2114], ["Ga", 0.8333, 0.6667, 0.2114], ["Ga", 0.8333, 0.1667, 0.2114], ["N", 0.1667, 0.6667, 0.2245], ["N", 0.3333, 1.0, 0.2245], ["N", 0.1667, 0.1667, 0.2245], ["N", 0.3333, 0.5, 0.2245], ["N", 0.5, 0.8333, 0.2245], ["N", 0.5, 0.3333, 0.2245], ["N", 0.6667, 0.6667, 0.2245], ["N", 0.8333, 1.0, 0.2245], ["N", 0.6667, 0.1667, 0.2245], ["N", 0.8333, 0.5, 0.2245], ["N", 0.0, 0.8333, 0.2245], ["N", 1.0, 0.3333, 0.2245], ["H", 0.3333, 1.0, 0.2452], ["H", 0.1667, 0.1667, 0.2452], ["H", 0.3333, 0.5, 0.2452], ["H", 0.5, 0.8333, 0.2452], ["H", 0.6667, 0.6667, 0.2452], ["H", 0.6667, 0.1667, 0.2452], ["H", 0.8333, 0.5, 0.2452], ["H", 0.0, 0.8333, 0.2452], ["H", 1.0, 0.3333, 0.2452], ["O", 0.619, 0.1723, 0.7234], ["O", 0.1269, 0.0772, 0.7483], ["Hf", 0.2656, 0.2996, 0.755], ["O", 0.7748, 0.619, 0.9604], ["O", 0.7454, 0.535, 0.7618], ["Hf", 0.0664, 0.4389, 0.7933], ["O", 0.1873, 0.4988, 0.9752], ["Hf", 0.0191, 0.435, 0.7175], ["O", 0.8203, 0.8883, 0.6756], ["O", 0.2984, 0.2355, 0.9052], ["O", 0.613, 0.9918, 0.6604], ["O", 0.3697, 0.9929, 0.6962], ["O", 0.3742, 0.2529, 0.7231], ["O", 0.6808, 0.9819, 0.7123], ["Hf", 0.7008, 0.1586, 0.6882], ["O", 0.4518, 0.9732, 0.9601], ["O", 0.8635, 0.6502, 0.6073], ["O", 0.1508, 0.5664, 0.6909], ["O", 0.0229, 0.5219, 0.6113], ["O", 0.8137, 0.9607, 0.8204], ["Hf", 0.2455, 0.0431, 0.7222], ["O", 0.0302, 0.5934, 0.9053], ["Sr", 0.8195, 0.5948, 0.8819], ["O", 0.6427, 0.6617, 0.8014], ["O", 0.4886, 0.7319, 0.9294], ["Sr", 0.7448, 0.738, 0.6317], ["Hf", 0.3789, 0.3692, 0.8753], ["O", 0.1335, 0.3073, 0.7835], ["Hf", 0.7879, 0.3135, 0.8251], ["Hf", 0.9443, 0.656, 0.7462], ["O", 0.5141, 0.0341, 0.8935], ["Sr", 0.8819, 0.4629, 0.9419], ["O", 0.9706, 0.7551, 0.7825], ["O", 0.3423, 0.9377, 0.8337], ["O", 0.2939, 0.1206, 0.612], ["Hf", 0.3593, 0.5082, 0.6297], ["O", 0.8213, 0.9808, 0.7655], ["Sr", 0.4353, 0.1119, 0.6484], ["O", 0.2982, 0.4841, 0.8948], ["O", 0.5401, 0.8515, 0.8205], ["O", 0.4709, 0.506, 0.9642], ["Hf", 0.4819, 0.6782, 0.8895], ["Sr", 0.418, 0.1825, 0.8268], ["O", 0.7909, 0.6268, 0.6698], ["O", 0.8434, 0.2133, 0.9614], ["Sr", 0.4141, 0.1401, 0.9297], ["Sr", 0.8945, 0.4929, 0.6537], ["O", 0.4979, 0.6977, 0.6528], ["Hf", 0.4833, 0.9245, 0.8555], ["Hf", 0.618, 0.8191, 0.6865], ["O", 0.9022, 0.2689, 0.6914], ["O", 0.5059, 0.5796, 0.8555], ["Hf", 0.495, 0.8587, 0.6298], ["Sr", 0.6551, 0.011, 0.9342], ["Hf", 0.9392, 0.7994, 0.6888], ["Sr", 0.2479, 0.3522, 0.9386], ["O", 0.7155, 0.8543, 0.9632], ["Sr", 0.9389, 0.0731, 0.7216], ["Sr", 0.643, 0.7116, 0.7531], ["Sr", 0.2511, 0.7284, 0.9275], ["Hf", 0.2376, 0.7813, 0.6866], ["Hf", 0.6815, 0.7756, 0.8364], ["O", 0.3658, 0.2597, 0.7846], ["Sr", 0.5777, 0.279, 0.7647], ["O", 0.5321, 0.8879, 0.7647], ["O", 0.6557, 0.3895, 0.8134], ["Sr", 0.02, 0.0148, 0.7934], ["O", 0.4977, 0.0146, 0.6072], ["O", 0.115, 0.7977, 0.7181], ["O", 0.315, 0.3859, 0.6603], ["O", 0.1063, 0.0144, 0.6898], ["O", 0.8211, 0.7045, 0.8404], ["O", 0.5869, 0.6537, 0.7054], ["Hf", 0.4907, 0.9596, 0.7304], ["O", 0.3484, 0.7458, 0.8777], ["O", 0.6597, 0.2856, 0.667], ["O", 0.1942, 0.3523, 0.6092], ["O", 0.8772, 0.5019, 0.7144], ["O", 0.07, 0.6768, 0.971], ["O", 0.4134, 0.7824, 0.7058], ["O", 0.3486, 0.6746, 0.6078], ["O", 0.8266, 0.3855, 0.8657], ["O", 0.6735, 0.2883, 0.9215], ["O", 0.9237, 0.5085, 0.8076], ["O", 0.9729, 0.3227, 0.8264], ["Sr", 0.6392, 0.4549, 0.702], ["O", 0.7225, 0.1849, 0.7908], ["Hf", 0.7958, 0.5966, 0.8033], ["Sr", 0.3896, 0.4802, 0.8084], ["O", 0.0498, 0.5317, 0.7556], ["O", 0.6321, 0.8558, 0.8715], ["O", 0.5144, 0.5137, 0.6091], ["O", 0.8643, 0.7624, 0.7263], ["O", 0.5378, 0.326, 0.8717], ["Sr", 0.1135, 0.7943, 0.6199], ["Hf", 0.6264, 0.6641, 0.9447], ["Hf", 0.6454, 0.2402, 0.8825], ["O", 0.6357, 0.6232, 0.9064], ["O", 0.2832, 0.2839, 0.843], ["O", 0.3534, 0.9914, 0.7518], ["O", 0.627, 0.1364, 0.8453], ["O", 0.4018, 0.5021, 0.7536], ["O", 0.0644, 0.7509, 0.6648], ["Hf", 0.6965, 0.9936, 0.7918], ["O", 0.228, 0.5795, 0.8117], ["Sr", 0.1135, 0.5163, 0.8639], ["O", 0.2867, 0.18, 0.9637], ["Sr", 0.1216, 0.152, 0.6436], ["Sr", 0.3133, 0.8118, 0.7926], ["Sr", 0.3399, 0.5103, 0.7037], ["O", 0.6525, 0.8653, 0.6065], ["O", 0.9831, 0.9618, 0.6108], ["O", 0.3215, 0.8427, 0.6483], ["O", 0.1219, 0.3315, 0.7269]]}, "definitions": "The barrier for holes is the channel's valence edge less the insulator's, and that for electrons is the insulator's conduction edge less the channel's. By our own rule, the glass's valence edge passes over one filled level for every 20 anions, which in oxides usually puts it 0.2 to 0.7 eV under the highest, and with nitrogen can put it further. Its conduction edge passes over up to as many empty levels that are spread over fewer than ten atoms.", "run_times": ["r²SCAN and HSE06 on the channel's crystal (4 atoms): 11 s on 16 vCPUs (Intel Xeon).", "melt, quench and vibrations of the glass with PET-MAD, 6 runs (100 atoms): 870 to 2,480 s each on 4 vCPUs (AMD EPYC, Intel Xeon).", "r²SCAN relaxation of the glass in the DFT code, 6 runs (100 atoms): 321 to 1,198 s each on 16 vCPUs (AMD EPYC, Intel Xeon).", "levels of the glass in the DFT code, once with HSE06 and twice with dielectric-dependent PBE0, 6 runs (100 atoms): 383 to 1,085 s each on 16 vCPUs (AMD EPYC, Intel Xeon).", "melt and quench of the insulator on the channel with PET-MAD, 10 runs (282 atoms): 1,141 to 1,370 s each on 16 vCPUs (AMD EPYC).", "r²SCAN relaxation of the stack in the DFT code, 10 runs (372 atoms): 499 to 1,784 s each on 16 vCPUs (Intel Xeon)."]}